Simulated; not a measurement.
{"formula": "Pb", "space_group": "Fm-3m", "property": "sound speeds, the Debye temperature, and rough estimates of the thermal conductivity", "method": {"name": "Christoffel's equation for sound, starting from the crystal as relaxed in RPBE", "program": "dft", "run_in": "RPBE", "by_quantity": ["Debye temperature, longitudinal speed of sound, transverse speed of sound: RPBE, from the elastic constants"], "in_general": "The elastic constants, from strained cells in the ground state's own method, give the speeds and the Debye temperature. Cahill's model gives the conductivity of a glass, and Slack's formula a rough one for the crystal, with no scattering calculated and the anharmonicity guessed from Poisson's ratio. In our test on 51 measured crystals, with r²SCAN's elastic constants, Slack's was typically off by a factor of 2.6, either way. The ground state's own program gives the stresses. Our own scripts fit the elastic constants to them, and apply the published formulas."}, "structure": {"cell": {"a": 5.109}, "sites": [["Pb", "4a", 0, 0, 0]], "relaxed_in": "RPBE", "starting_structure": "a measured one from the Crystallography Open Database"}, "values": {"longitudinal_sound_speed_of_a_polycrystal_in_km/s": 2.17, "shear_sound_speed_of_a_polycrystal_in_km/s": 1.0, "Debye_mean_of_the_sound_speeds_in_km/s": 1.11, "highest_sound_speed_in_any_direction_in_km/s": 2.31, "lowest_sound_speed_in_any_direction_in_km/s": 0.74, "acoustic_impedance_of_a_polycrystal_in_MRayl": 22.4, "Debye_temperature_from_the_elastic_constants_in_K": 103, "least_lattice_thermal_conductivity_at_300_K_by_Cahill's_model_in_W/(m_K)": 0.22, "lattice_thermal_conductivity_at_300_K_by_Slack's_formula_in_W/(m_K)": null}, "notes_on_the_results": {"notes": ["Sound, from the elastic constants by the DFT code's RPBE: in a polycrystal 2.17 km/s lengthwise and 1.00 in shear, from a bulk modulus of 34.8 GPa, a shear modulus of 10.3 GPa and a density of 10.32 g/cm³. Its acoustic impedance is 22.4 MRayl.", "The three waves' speeds in km/s are 2.03, 1.21 and 1.21 along a. Over all directions they range from 0.74 to 2.31.", "Debye temperature: 103 K, from a mean speed of 1.11 km/s, which is over the single crystal's directions and weights the slowest waves most.", "Cahill's model gives 0.22 W/(m K) at 300 K for the conductivity that its lattice would have as a glass, which is roughly the least that it could have.", "In RPBE it is a metal, whose electrons carry and scatter heat, so Slack's estimate is left out."]}, "run_times": {"this_calculation": ["RPBE relaxation in a fixed cell for the elastic constants, 2 runs (1 atom, 23×23×23 k-mesh, 1 step): 12 s each on 4 vCPUs (Intel Xeon)."]}}